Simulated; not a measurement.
{"formula": "Ag2In3Sn4", "space_group": "C2/m", "property": "relaxed structure and formation energy", "method": {"name": "r²SCAN", "program": "dft", "known_error": "On alloys and other crystals with few anions or none in our tests, it missed measured formation enthalpies by 0.05 eV per atom and volumes by 1.5% on average. Its competing phases and elements may have used any of our builds. Put on one zero, their energies agreed within 0.13 meV per atom in nine of ten, but about one magnetic run in fifty ended in another state."}, "notes": ["A learned potential took the relaxation's first steps, and DFT finished it. No distortion of lower symmetry was looked for, except any that an order of spins or orbitals brings, so the crystal may be unstable against one.", "The values with spin–orbit coupling rest on a further run, with no atom moved. All the others leave it out.", "The hull is built from a list of measured and predicted phases of these elements, in the same method. Most of those were relaxed by a learned potential and then loosely by DFT, which in a few left the potential's cell as it was.", "In our tests the cohesive energies of 22 transition metals missed by 0.4 eV per atom on average, and a compound carries its elements' errors in proportion.", "The states at the Fermi level are averaged over about 0.1 eV.", "A label such as In1 counts that element's sites, in the structure's order.", "The formation energy is relative to fcc Ag, tetragonal In and grey Sn.", "Our list of phases has no other structure of this formula, so none was compared.", "r²SCAN puts grey tin, the reference for Sn, about 0.1 eV per atom too far below white tin, the metal (against the real difference in Mehl et al., arXiv:2010.07168). So a metal's formation energy can be about 0.1 eV too high for each Sn atom, as our fit to measured intermetallics also finds, with a wide scatter. That changes its energy above the hull only where elemental Sn is a competing phase."], "values": {"formation_energy_eV_per_atom": 0.07, "energy_above_hull_meV_per_atom": 105, "cohesive_energy_eV_per_atom": 2.82, "band_gap_eV": 0.0, "states_at_fermi_level_per_eV_per_atom": 0.44, "unenhanced_sommerfeld_coefficient_mJ_per_K2_per_mol_of_atoms": 1.04, "density_g_per_cm3": 7.57, "volume_Å3_per_atom": 25.24, "magnetic_order": "none", "formation_energy_with_spin_orbit_eV_per_atom": 0.07, "band_gap_with_spin_orbit_eV": 0.0, "states_at_fermi_level_with_spin_orbit_per_eV_per_atom": 0.44, "dimensions_of_bonding": 3, "is_polar": false, "nearest_neighbours_Å": {"Ag–Sn": 2.8, "Ag–In": 2.97, "In–Sn": 3.09}, "neighbours": {"Ag": "4 Sn (1 at 2.80, 2 at 2.91 and 1 at 3.09 Å), 2 Ag at 2.84 Å and 3 In (2 at 2.97 and 1 at 3.10 Å)", "In1": "6 Sn (4 at 3.09 and 2 at 3.10 Å) [octahedron, angles 80 to 100°]", "In2": "3 Ag (2 at 2.97 and 1 at 3.10 Å) and 7 Sn at 3.17 to 3.51 Å", "Sn1": "3 Ag (2 at 2.91 and 1 at 3.09 Å), 5 In (1 at 3.10, 2 at 3.17 and 2 at 3.50 Å) and 1 Sn at 3.13 Å", "Sn2": "1 Ag at 2.80 Å, 2 Sn at 3.04 Å and 5 In (2 at 3.09, 1 at 3.19 and 2 at 3.51 Å)"}, "lowest_mixture_of_other_formulas": [{"formula": "AgIn2", "space_group": "Fm-3m", "share_of_atoms": 0.467, "formation_energy_eV_per_atom": -0.066, "structure_is_by_analogy": true}, {"formula": "Sn", "share_of_atoms": 0.444}, {"formula": "Ag3In", "space_group": "Pmmn", "share_of_atoms": 0.089, "formation_energy_eV_per_atom": -0.054, "structure_is_by_analogy": true}], "energy_above_that_mixture_meV_per_atom": 105}, "structure": {"cell": {"a": 12.632, "b": 4.209, "c": 8.779, "beta": 103.25}, "sites": [["Ag", "4i", 0.2773, 0, 0.6108], ["In", "2a", 0, 0, 0], ["In", "4i", 0.368, 0, 0.3114], ["Sn", "4i", 0.0601, 0, 0.3625], ["Sn", "4i", 0.3161, 0, 0.9381]], "relaxed_in": "r²SCAN", "before_relaxation": {"source": "a calculated one from the Alexandria database", "space_group": "C2/m", "cell": {"a": 12.408, "b": 4.32, "c": 8.86, "beta": 99.43}, "sites": [["Ag", "4i", 0.2726, 0, 0.6066], ["In", "2a", 0, 0, 0], ["In", "4i", 0.3735, 0, 0.2998], ["Sn", "4i", 0.0655, 0, 0.3617], ["Sn", "4i", 0.3141, 0, 0.9284]]}}, "notes_on_the_results": {"notes": ["The AgIn₂ in the mixture lies 19 meV per atom below a measured form, which is in space group I4/mcm (COD 1509415).", "No moments survive from a start with parallel spins."]}, "run_times": {"relaxation_and_ground_state": ["The learned potential PET-MAD, first guess at the structure, which DFT may not use (9 atoms): 10 s on 4 vCPUs (AMD EPYC).", "r²SCAN single point, 2 runs (9 atoms): 12 s (162 k-points, light settings) and 14 s (48 k-points, spin-polarised) on 4 vCPUs (AMD EPYC).", "r²SCAN single point, 2 runs (9 atoms): 9 s (162 k-points, spin-polarised, light settings) and 11 s (400 k-points) on 16 vCPUs (AMD EPYC).", "r²SCAN relaxation, 2 runs (9 atoms): 17 s (200 k-points, 7 steps) and 21 s (400 k-points, 5 steps) on 16 vCPUs (AMD EPYC).", "r²SCAN single point with band energies (9 atoms, 200 k-points, bands at 264 k-points): 18 s on 16 vCPUs (AMD EPYC).", "r²SCAN single point with density of states (9 atoms, 108 k-points, 864-point k-mesh for the density of states): 14 s on 16 vCPUs (AMD EPYC).", "r²SCAN+SOC single point with density of states (9 atoms, 108 k-points, 864-point k-mesh for the density of states): 39 s on 16 vCPUs (AMD EPYC).", "Together these used 37 vCPU-minutes."]}}